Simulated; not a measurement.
{"formula": "Fe7(PO4)6", "space_group": "P-1", "property": "surface energy and band edges", "of": {"face": "(0 1 -1)", "termination": "O (out of FeO), with half a plane of O at 0.24 Å, Fe (out of FeO) at 0.37 Å and PO2 at 1.06 Å beneath it as cut"}, "method": {"name": "r²SCAN+U (U = 2.5 eV on Fe) on a slab", "program": "dft", "known_error": "Magnets with a gap are untested, and on ten faces of other crystals ionisation energies were on average 0.8 eV too low in r²SCAN and 0.4 eV off in HSE06, and up to 1.7 and 1.1 too low. No slab in those tests had a U."}, "notes": ["Those differ slightly, which adds to the error of any difference between the runs, and can by itself fail a check.", "The slab was started in the crystal's magnetic order, and no other was tried at the face.", "The moments are sizes, for each element's outermost atoms, however deep those lie. Each is within a sphere whose radius is about 0.4 of its atom's shortest bond, so a change in that bond at the face changes the value by that alone.", "The cut isn't flat, but goes round some atoms.", "The cut breaks 16.4 Fe–O (2.00 to 2.10 Å) bonds per nm², for the two new faces together.", "The slab is bare and stoichiometric. A learned potential (PET-OMat) chose its cut and starting positions, from which r²SCAN+U relaxed it, with its middle held. A reconstruction may have been missed.", "The remaining notes are on the crystal's structure and ground state.", "In our tests on oxides, the gap in r²SCAN with a U missed measured ones by 0.5 eV on average, and was about as often too wide as too narrow.", "r²SCAN+U can choose the wrong magnetic order, or give one to a crystal that really has none."], "caution": "Some of these results are doubtful; see the notes after them.", "structure": {"cell": {"a": 6.39, "b": 7.972, "c": 9.355, "alpha": 105.17, "beta": 108.33, "gamma": 101.52}, "sites": [["Fe", "1a", 0, 0, 0], ["Fe", "2i", 0.0446, 0.7228, 0.5294], ["Fe", "2i", 0.2817, 0.8108, 0.289], ["Fe", "2i", 0.3834, 0.4527, 0.1142], ["P", "2i", 0.0931, 0.5949, 0.8335], ["P", "2i", 0.2289, 0.1515, 0.7679], ["P", "2i", 0.3992, 0.2314, 0.3699], ["O", "2i", 0.0203, 0.1901, 0.6572], ["O", "2i", 0.0661, 0.5508, 0.6552], ["O", "2i", 0.1152, 0.7892, 0.9177], ["O", "2i", 0.1219, 0.5331, 0.1618], ["O", "2i", 0.2107, 0.9523, 0.7048], ["O", "2i", 0.2256, 0.2018, 0.9394], ["O", "2i", 0.2505, 0.2803, 0.4628], ["O", "2i", 0.2766, 0.0383, 0.2406], ["O", "2i", 0.3092, 0.5412, 0.9163], ["O", "2i", 0.3668, 0.7617, 0.5073], ["O", "2i", 0.4479, 0.365, 0.2852], ["O", "2i", 0.4559, 0.2699, 0.773]], "relaxed_in": "r²SCAN+U (U = 2.5 eV on Fe)", "starting_structure": "a calculated one from the Materials Project", "slab": {"atoms": 222, "thickness_A": 20.4, "surface_cell": {"a": 9.74, "b": 12.78, "gamma": 79.0}}}, "values": {"surface_energy_J_per_m2": 0.85, "ionisation_energy_eV": 6.31, "electron_affinity_eV": 5.32, "gap_at_face_eV": 1.0, "tensile_surface_stress_averaged_over_directions_N_per_m": 3.4, "outer_atoms_move_out_from_slab_middle_A": {"O": -0.07}, "moment_within_spheres_of_topmost_atoms_μB": {"Fe": 3.38}, "their_moment_within_spheres_in_the_crystal_μB": {"Fe": 3.4}}, "ground_state": {"method": "r²SCAN+U", "program": "dft", "energy_above_hull_meV_per_atom": 0, "magnetic_order": "antiferromagnetic"}, "notes_on_the_results": {"notes": ["A calculation of the band edges in HSE06 failed.", "In the slab's middle, the orbitals that have a U started from the crystal's own filling. Near its faces they went on from a thinner slab's, which had started from that too. The free atoms were slightly shaken. Some or all of the outer Fe ions ended in another filling than the crystal's. The outer ions' other fillings weren't searched, and one may lie lower."]}, "run_times": {"this_property": ["The learned potential PET-OMat, first guess at the structure, which DFT may not use (74 atoms): 19 s on 4 vCPUs (Intel Xeon).", "The learned potential PET-OMat, screening and relaxations of candidate slabs, 6 runs: from 9 s (at most 96 atoms) to 13 min (at most 200 atoms, 6 faces) on 16 vCPUs, summing to 30 min.", "r²SCAN+U relaxation in a fixed cell, 8 runs (spin-polarised): from 6.8 min (74 atoms, 60 k-points, 8 steps) to 30 min (148 atoms, 6 k-points, cell with vacuum, 10 steps) on 16 vCPUs (AMD EPYC), summing to 2.0 h.", "r²SCAN+U relaxation in a fixed cell (222 atoms, 6 k-points, spin-polarised, cell with vacuum, 8 steps): 13 min on 32 vCPUs (AMD EPYC).", "r²SCAN+U single point, 12 runs (spin-polarised): from 78 s (74 atoms, 45 k-points) to 15 min (222 atoms, 12 k-points, cell with vacuum) on 16 vCPUs (AMD EPYC), summing to 67 min.", "r²SCAN+U single point with band energies, 5 runs (spin-polarised): from 29 s (74 atoms, 12 k-points, bands at 1 k-point) to 26 min (222 atoms, 12 k-points, bands at 14 k-points, cell with vacuum) on 16 vCPUs (AMD EPYC), summing to 72 min.", "HSE06 single point with band energies (74 atoms, 8 k-points, bands at 2 k-points, spin-polarised): 2.6 min on 32 vCPUs (AMD EPYC).", "PBEsol+U single point, 2 runs (74 atoms, 4 k-points, spin-polarised): 14 to 17 s each on 16 vCPUs (AMD EPYC).", "PBEsol+U search for the lowest filling of the orbitals (74 atoms, 4 k-points, spin-polarised, light settings): 4.4 min on 16 vCPUs (AMD EPYC).", "HSE06 single point with band energies (74 atoms, 8 k-points, bands at 2 k-points, spin-polarised): 42 min on 32 vCPUs (AMD EPYC).", "HSE06 single point, with its SCF unconverged, 6 runs (148 atoms, 4 k-points, spin-polarised, cell with vacuum): 46 min to 2.4 h each on 32 vCPUs, summing to 9.5 h.", "Together these used 412 vCPU-hours.", "These runs were for 3 cuts of its faces together."]}}